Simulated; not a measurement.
{"formula": "MgCd4Te5", "space_group": "R3m", "property": "point defect", "of": {"defect": "Li on Mg's site"}, "method": {"name": "r²SCAN+rVV10 supercell at one k-point, searched from several starting structures in PBEsol, corrected for its size, and set against HSE06's band edges", "program": "VASP 6.6.1, with our DFT code for the band edges and the permittivity, and pydefect 0.10.1 for the correction", "known_error": "Twenty-four acceptors' levels were 0.26 eV from measured ones on average, and mostly too deep; formation energies were 0.5 eV off for Schottky and Frenkel pairs, nearly all in halides, and a like calculation of neutral oxygen vacancies was 0.8 eV off."}, "notes": ["Charges from +1 to −1 were calculated, in a supercell of 70 atoms whose images lie 12.2 Å apart. There, at one mean-value k-point, away from Γ, VASP relaxed ten defect structures with PBEsol, and then, with r²SCAN+rVV10, the best at each charge that the defect held. A relaxation stops, often at its first step in the second functional, once it is predicted to gain under 4 meV more in the first or 8 meV in the second, and that gain is counted. One that runs out of steps may have up to 50 meV left. The size correction (after Kumagai and Oba) uses a static permittivity of 9.6 to 9.8 by axis.", "Only the nearest neighbours are listed, so longer bonds may be left out.", "The remaining notes are on the crystal's structure and ground state.", "The gap in r²SCAN+rVV10 is typically 20 to 30% too narrow, by our tests.", "With spin–orbit coupling a gap in r²SCAN+rVV10 is usually too narrow, so it needn't be nearer the real one than the gap without."], "structure": {"cell": {"a": 4.601, "c": 56.287}, "sites": [["Mg", "3a", 0, 0, 0], ["Cd", "3a", 0, 0, 0.1998], ["Cd", "3a", 0, 0, 0.3991], ["Cd", "3a", 0, 0, 0.6001], ["Cd", "3a", 0, 0, 0.7995], ["Te", "3a", 0, 0, 0.1496], ["Te", "3a", 0, 0, 0.3488], ["Te", "3a", 0, 0, 0.5499], ["Te", "3a", 0, 0, 0.7493], ["Te", "3a", 0, 0, 0.9504]], "relaxed_in": "r²SCAN+rVV10", "starting_structure": "a calculated one from the Alexandria database"}, "values": {"host_band_gap_eV": 1.78, "stable_charges": [0, -1], "transition_levels": [{"charges": "0/-1", "above_valence_band_eV": 0.09, "below_conduction_band_eV": 1.69, "kind": "shallow acceptor"}], "formation_energy_with_fermi_level_at_valence_band_top_eV": {"+1": 1.2, "0": 1.0, "-1": 1.09}, "formation_energy_with_fermi_level_in_mid_gap_eV": 0.2, "growth_for_these_energies": {"favours_the_defect": "most", "chemical_potentials_from_elements_at_0_K_eV": {"Li": -1.72, "Mg": -1.97}, "in_equilibrium_with": ["solid MgTe from the Materials Project", "solid Li₂Te from the Materials Project", "solid MgTe₂ from the Materials Project"]}}, "ground_state": {"method": "r²SCAN+rVV10", "program": "our DFT code", "energy_above_hull_meV_per_atom": 1, "magnetic_order": "none"}, "notes_on_the_results": {"notes": ["Aligned by the mean electrostatic potential, HSE06's valence-band top lies 0.23 eV below r²SCAN+rVV10's, and its conduction-band bottom 0.16 eV above r²SCAN+rVV10's, whose gap is 1.39 eV with the supercell's settings. These values leave out spin–orbit coupling, which narrows the ground state's gap by 0.26 eV. Unless it is said below, a deep level stays put while those edges move, so its depth changes by that edge's shift.", "The level (0/−1) is shallow: no deeper state of its hole was found by a search that began in PBEsol, and a hydrogen-like model with a calculated band mass of 0.62 free-electron masses binds it by roughly 0.089 eV. No positive state was found to be stable in the gap (though the crossing (+1/−1) lies only 0.05 eV inside the valence band).", "At a charge of −1, it has 4 Te at 2.73 Å, where Mg had 4 Te at 2.79 Å.", "At a charge of +1 it or the atoms near it can rearrange, but the best such structure that was found misses being stable by 0.20 eV where it comes nearest: it has 4 Te at 2.63 to 2.81 Å, where Mg had 4 Te at 2.79 Å, and lies 0.6 Å off the site, and 2 Te atoms have moved 0.8 to 0.9 Å off their sites, and two Te have formed a bond of 2.86 Å.", "These energies put the crystal 1 meV per atom above its competing phases of other formulas, which is within the functional's error, so it is taken as level with them, which narrows the chemical potentials' range or fixes them.", "With the Fermi level less than 0.69 eV below the conduction-band bottom its energy is below zero, so it would form until it had pushed the Fermi level back."]}, "run_times": {"this_property": ["Our DFT code, r²SCAN single point, 2 runs (10 atoms): 10 s (25 k-points) and 19 s (128 k-points) on 4 vCPUs (AMD EPYC).", "Our DFT code, r²SCAN single point with band energies, 3 runs (10 atoms): from 15 s (25 k-points, bands at 7 k-points) to 30 s (64 k-points, bands at 4 k-points) on 4 vCPUs, summing to 71 s.", "Our DFT code, HSE06 single point (10 atoms, 49 k-points): 62 s on 16 vCPUs (AMD EPYC).", "Our DFT code, r²SCAN DFPT Γ-point phonons, permittivity and Born charges with their ground state (10 atoms, 100 k-points, further k-points of its own for the field's response): 2.1 min on 16 vCPUs (AMD EPYC).", "pydefect, finite-size charge corrections, 12 runs: 2 to 3 s each on 4 vCPUs (AMD EPYC), summing to 30 s.", "Its runs, timed or not, include those on the perfect crystal, and any on an element, but not those behind its hull of competing phases."]}}